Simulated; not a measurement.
{"formula": "Ca3AlN3", "space_group": "P2_1/c", "property": "lattice thermal conductivity", "of": {"temperature_K": 300}, "method": {"name": "the phonons' Boltzmann equation with three-phonon, four-phonon and isotope scattering, and wave-like tunnelling between branches, on forces from r²SCAN", "program": "The DFT code, phono3py 4.13 and FourPhonon 1.3, with our own scripts for the force constants", "known_error": "In our test of r²SCAN near 300 K on 44 crystals that are bonded in three dimensions, it lay typically 13% above single crystals' measured values and 50% above polycrystals', and one in ten was off by a factor of 2."}, "notes": ["The crystal is taken as perfectly ordered, and any mixing of its elements on one kind of site, as in a solid solution, would usually lower the conductivity, and greatly if their masses differ widely.", "The conductivity is a mean over directions, for the perfect lattice as it is at 0 K, whether or not that survives to this temperature.", "The force constants were fitted to the forces in 70 randomly displaced supercells, with Born charges found by perturbation theory with r²SCAN.", "The strongest bonds set the cubic forces' share, which says little of a loosely held atom.", "The carriers' medians are weighted by the heat that each mode carries, and that of the free path needn't be the product of the other two. These medians follow whichever modes still carry the heat, so more scattering can raise them.", "Branches are counted from the lowest at each wavevector.", "The phonons' mesh has 175 wavevectors, and a listed mode's share of the heat is that of all its equivalent wavevectors together. The modes nearest Γ also stand for the longer waves that the mesh misses, so their shares, and those of the lowest frequencies, depend on the mesh.", "Tunnelling between branches is in the conductivity, and is left out of the shares of the heat and of the medians.", "The grains' walls are taken to scatter every phonon.", "An element's sites are numbered in the order in which the structure lists them.", "Wavevectors q are in the reciprocal axes of the conventional cell.", "The remaining notes are on the crystal's structure and ground state.", "The gap in r²SCAN is typically 20 to 30% too narrow, by our tests."], "structure": {"cell": {"a": 6.854, "b": 6.099, "c": 9.761, "beta": 93.83}, "sites": [["Ca", "4e", 0.076, 0.1419, 0.1495], ["Ca", "4e", 0.3529, 0.7175, 0.8047], ["Ca", "4e", 0.3729, 0.2069, 0.9238], ["Al", "4e", 0.1601, 0.5904, 0.0601], ["N", "4e", 0.1033, 0.0389, 0.3823], ["N", "4e", 0.2585, 0.6242, 0.5288], ["N", "4e", 0.3397, 0.0685, 0.6762]], "relaxed_in": "r²SCAN", "starting_structure": "a calculated one from the Materials Project"}, "values": {"conductivity_W_per_m_K": 3.3, "conductivity_by_axis_W_per_m_K": {"a": 3.4, "b": 3.1, "c": 3.4}, "principal_conductivities_W_per_m_K": [3.1, 3.2, 3.5], "isotopically_pure_conductivity_W_per_m_K": 3.3, "conductivity_in_100_nm_grains_W_per_m_K": 2.7, "frequency_below_which_heat_is_carried_in_100_nm_grains_cm-1": {"50%": 87, "90%": 271}, "percent_of_heat_by_the_lowest_three_branches_in_100_nm_grains": 53, "lattice_thermal_diffusivity_mm2_per_s": 1.5, "isochoric_heat_capacity_MJ_per_m3_K": 2.24, "heat_carriers": {"median_free_path_nm": 19, "median_speed_km_per_s": 3.5, "median_lifetime_ps": 4.8, "percent_of_heat_capacity_that_carries_half_the_heat": 0.58}, "frequency_below_which_heat_is_carried_cm-1": {"50%": 73, "90%": 238}, "percent_of_heat_by_frequency_cm-1": {"0 to 50": 29, "50 to 100": 39, "100 to 150": 11, "150 to 200": 8, "200 to 250": 5, "250 to 300": 3, "300 to 350": 2, "over 350": 4}, "percent_of_heat_by_branch": {"1": 20, "2": 28, "3": 15, "4": 6, "5": 1, "6": 1, "7 to 84": 29}, "modes_that_carry_the_most_heat": [{"branch": 2, "at": "q = (0, 0, 1/5)", "equivalent_wavevectors": 2, "frequency_cm-1": 31, "speed_km_per_s": 4.6, "lifetime_ps": 39, "percent_of_heat": 5.4}, {"branch": 2, "at": "q = (1/5, 0, 0)", "equivalent_wavevectors": 2, "frequency_cm-1": 45, "speed_km_per_s": 4.7, "lifetime_ps": 19, "percent_of_heat": 4.2}, {"branch": 3, "at": "q = (1/5, 0, 0)", "equivalent_wavevectors": 2, "frequency_cm-1": 73, "speed_km_per_s": 7.0, "lifetime_ps": 7.8, "percent_of_heat": 3.9}, {"branch": 3, "at": "q = (0, 0, 1/5)", "equivalent_wavevectors": 2, "frequency_cm-1": 50, "speed_km_per_s": 7.0, "lifetime_ps": 11, "percent_of_heat": 3.5}, {"branch": 2, "at": "q = (1/5, 1/7, 0)", "equivalent_wavevectors": 4, "frequency_cm-1": 56, "speed_km_per_s": 4.4, "lifetime_ps": 9.0, "percent_of_heat": 2.7}, {"branch": 2, "at": "q = (0, 1/7, 1/5)", "equivalent_wavevectors": 4, "frequency_cm-1": 44, "speed_km_per_s": 4.3, "lifetime_ps": 10, "percent_of_heat": 2.4}, {"branch": 1, "at": "q = (0, 1/7, 0)", "equivalent_wavevectors": 2, "frequency_cm-1": 26, "speed_km_per_s": 3.4, "lifetime_ps": 25, "percent_of_heat": 2.3}, {"branch": 1, "at": "q = (0, 0, 1/5)", "equivalent_wavevectors": 2, "frequency_cm-1": 31, "speed_km_per_s": 4.5, "lifetime_ps": 17, "percent_of_heat": 2.2}], "heat_capacity_weighted_anharmonic_linewidth_percent_of_frequency": 2.5, "cubic_forces_at_classical_thermal_displacements_percent_of_harmonic": 14, "four_phonon_percent_of_heat_carrying_phonons_scattering": 10, "tunnelling_percent_of_conductivity": 21}, "ground_state": {"method": "r²SCAN", "program": "dft", "energy_above_hull_meV_per_atom": 0, "magnetic_order": "none"}, "notes_on_the_results": {"notes": ["The direction of the lowest principal value lies along b.", "The conductivity would be 10% higher without four-phonon scattering, and unchanged in the relaxation-time approximation.", "Our own correction for the longest sound waves, which phono3py's mesh samples poorly, gives 15% of the conductivity.", "Tunnelling isn't calculated again for the mean values without four-phonon scattering, with one isotope of each element and in grains, but is held at 0.70 W/(m K).", "By the fitted force constants, the lowest optical mode at Γ is 85 cm⁻¹, with 73% of its kinetic energy on Ca (34% on Ca3 and 24% on Ca2) and 25% on N (21% on N3); and the lowest mode of the waves that double the cell, at q = (1/2, 0, 0), is 62 cm⁻¹, moving the atoms mostly along b, with 68% of its kinetic energy on Ca (30% on Ca1 and 24% on Ca3), 19% on N and 13% on Al.", "A separate calculation of its harmonic spectrum, by frozen waves, found no imaginary mode at its own wavevectors."]}, "run_times": {"this_property": ["Drawing of randomly displaced supercells: 3 s on 4 vCPUs (Intel Xeon).", "r²SCAN single point, 74 runs: from 9 s (112 atoms, 2 k-points) to 64 s (140 atoms, 4 k-points) on 16 vCPUs, summing to 26 min.", "r²SCAN DFPT permittivity and Born charges with their ground state (28 atoms, 24 k-points, further k-points of its own for the field's response): 89 s on 4 vCPUs (Intel Xeon Platinum 8488C).", "phono3py and FourPhonon, phonon Boltzmann transport with three-phonon scattering and randomly sampled four-phonon processes, after a fit of force constants to given forces (28 atoms, 175 three-phonon q-points): 6.3 min on 16 vCPUs (Intel Xeon).", "Together these used 8.6 vCPU-hours."]}}